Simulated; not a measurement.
{"formula": "AmI4", "space_group": "P-1", "property": "band gap", "method": {"name": "HSE06, without phonons or spin–orbit coupling", "program": "our DFT code", "known_error": "We have no test on such magnets, and in our tests on four magnetic dioxides of actinides HSE06 missed the measured gap by 0.3 eV on average."}, "notes": ["The least direct gap is taken within one spin.", "With americium this gap may depend on the code: in our one test, of its diiodide, VASP's was 0.4 eV narrower than our DFT code's.", "HSE06 with spin–orbit coupling isn't set up here for magnets.", "Spin–orbit coupling, which is left out, splits a partly filled f shell, and may change this gap markedly.", "Coordinates of k are in the reciprocal axes of the conventional cell.", "The remaining notes are on the crystal's structure and ground state.", "Nearly all the compounds of Am from which the hull is built are copies of like elements' compounds, so a missing competing phase is likelier than usual.", "A partly filled 5f shell has several states in r²SCAN, and a calculation can end in one that is up to 0.1 eV per atom above the lowest, with another gap and another ranking of the magnetic orders. In our tests against measurement, r²SCAN bound trivalent americium too weakly, by about 0.8 eV for each Am atom, and tetravalent by 0.4. So it can make americium divalent where it really isn't.", "r²SCAN+rVV10 can give a metal moments that are too large, or that the real one lacks, and can choose the wrong order."], "caution": "The crystal's structure or ground state is in some doubt; see the notes after the results.", "structure": {"cell": {"a": 7.887, "b": 7.91, "c": 8.014, "alpha": 69.02, "beta": 64.49, "gamma": 71.33}, "sites": [["Am", "2i", 0.1771, 0.0049, 0.1893], ["I", "2i", 0.0779, 0.687, 0.5745], ["I", "2i", 0.1291, 0.7477, 0.0064], ["I", "2i", 0.3321, 0.117, 0.4689], ["I", "2i", 0.4259, 0.2716, 0.855]], "relaxed_in": "r²SCAN+rVV10", "starting_structure": "a guess, made by putting other elements into another crystal's structure, with its cell estimated from like compounds, by learned potentials and a fit to DFT's volumes"}, "values": {"band_gap_eV": 1.27, "gap_type": "indirect", "valence_top_at": "zone-boundary point k = (0.5, 0, 0)", "conduction_bottom_at": "zone-boundary point k = (0, 0.5, 0.5)", "least_direct_gap_eV": 1.34, "least_direct_gap_at": "zone-boundary point k = (0.5, 0, 0)", "band_gap_with_spin_orbit_eV": null}, "ground_state": {"method": "r²SCAN+rVV10", "program": "our DFT code", "energy_above_hull_meV_per_atom": 28, "band_gap_eV": 0.0, "band_gap_with_spin_orbit_eV": 0.0, "magnetic_order": "ferromagnetic", "kind_of_order_is_decided_in_this_method": false}, "notes_on_the_results": {"notes": ["Both edges belong to the majority spin.", "The structure was relaxed as a metal's, since r²SCAN+rVV10 leaves it no gap.", "The remaining notes are on the crystal's structure and ground state.", "Only estimates put some other structures of this formula higher, so one may still be lower. They rest on stored DFT results in our DFT code's r²SCAN, shifted by a fit to the scale of our DFT code's r²SCAN+rVV10. Only the shift depends on structures that a learned potential relaxed.", "The ground state's moments on americium are the spins alone, without the orbital moments that spin–orbit coupling brings. The real moments on americium, and their order, may be quite different, or they may vanish.", "The magnetic order is undecided, since the lowest states are too close to rank with confidence.", "r²SCAN puts the filled 5f levels of americium too high and the empty ones too low, which can close a gap, and then makes its magnetic order unreliable. Such salts are usually insulators, so the real crystal may well have a gap.", "Spin–orbit coupling takes the ground state's density of states at the Fermi level from 0.20 to 0.53 per eV per atom. So large a change may come from a sharp peak, and is then unreliable."]}, "run_times": {"this_property": ["Our DFT code, HSE06 single point with band energies, 2 runs (10 atoms, 48 k-points, bands at 6 k-points, spin-polarised): 22 to 29 min each on 32 vCPUs (Intel Xeon).", "Our DFT code, PBEsol+U single point, 2 runs (10 atoms, 8 k-points, spin-polarised): 32 to 68 s each on 4 vCPUs (Intel Xeon).", "Our DFT code, PBEsol+U search for the lowest filling of the orbitals (10 atoms, 8 k-points, spin-polarised, light settings): 2.1 min on 4 vCPUs (Intel Xeon).", "Together these used 27 vCPU-hours."]}}